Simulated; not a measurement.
{"material": "amorphous SiO₂/largely crystalline HfO₂ with an oxide layer of Hg, at 3.6×10¹⁴ cations/cm²", "family": "thinner and thicker dipole layers between amorphous silica and largely crystalline hafnia", "design": {"dopant": "Hg", "codopant": null, "share": 50, "cations": 4}, "added_cations_1e14_per_cm2": {"Hg": 3.63}, "method": "Learned potentials made this structure. NEP89 quenched the two films, and PET-MAD relaxed them, and then, with every mass set to 25 u, melted the middle of the stack at 5000 K, held it at 3200 K for 4.5 ps, cooled it to 1400 K in 9 ps and then to 100 K, and relaxed it. r²SCAN at 500 eV (PAW, Γ point, dipole correction) then relaxed it for up to 12 steps, towards 0.12 eV/Å. Atoms tagged 0 stayed where the potentials put them, and those tagged 2 moved as one body. The undoped stacks' and crystalline oxides' values were calculated beforehand in the DFT code, with the same PAW files. A threshold shift is the vacuum step of a blank, which is the same stack with a layer of HfO₂, less this stack's. The blank's layer has as many cations as this one. What HSE06 adds to the blank is taken from a blank with eight. No cell was tested for whether bonds still join the silica to the hafnia.", "check_against_measurements": "At this dose the method failed its check. With La, Al and Y, mean shifts from the blank were 0.165 V off, where predicting no shift gives 0.166, though the three came out in the measured order. From the stack with no layer, which wasn't the check's zero, they were 0.05 V off. The measured values were interpolated or scaled from other doses, and the other elements and quantities are unchecked at this one. No measured shift was compared for Hg.", "limits": "There is no silicon channel, gate metal or fixed charge, and the layer was put at the interface by hand. The potentials have no explicit long-range electrostatics. PET-MAD's energies favour large dipoles more than r²SCAN's do, so it probably exaggerates differences between layers. The slab's free faces can set its gap. The melt's height is fixed by an assumed volume for each oxide, which the added thickness mostly repeats.", "note": "This is one small glass. Its step scatters from glass to glass by 0.6 to 1.2 V, depending on the layer, so only the mean of many is a prediction. A state's shares are as the DFT code divides it among the atoms, and another division would give other shares.", "zero_of_the_shifts": "The blank only adds HfO₂ to HfO₂, which should shift nothing, yet its vacuum step lies 0.21 ± 0.05 V from that of the stack with no layer, for an unknown cause. So the zero of these shifts is unsure by about that much, and those from the blank were mostly more negative than the measured ones.", "threshold_shift_of_all_cells_V": {"mean": -0.625, "standard_error": 0.087, "cells": 96, "mean_from_the_stack_with_no_layer": -0.365}, "r2SCAN": {"vacuum_step_hafnia_less_silica_eV": -0.479, "slab_gap_eV": 2.003, "highest_filled_state_shares": {"Si": 0.0, "O": 0.95, "Hf": 0.05, "Hg": 0.0}, "lowest_empty_state_shares": {"Si": 0.02, "O": 0.46, "Hf": 0.03, "Hg": 0.49}, "threshold_shift_V": -0.781, "largest_force_left_eV_per_angstrom": 2.333, "dopants": {"Hg": {"effective_coordination_number": 2.43, "oxygen_bond_angstrom": 2.087, "share_of_its_oxygens_on_Si": 0.62, "share_of_its_oxygens_on_Hf": 0.62}}, "Si_O_Si_bridges": 41, "oxygens_on_one_Si": 14, "O_O_bonds": 0}, "structure_from_the_learned_potentials": {"cell_angstrom": [10.5, 10.5, 28.0], "elements": "Si O Si O O O O O O Si O O O O Si Si O Si O Si O O O O Si O Si Si O O Si O O Si Si Si O O O Si O Si O O O Si Si Si Si O O O O O O O O O O O Si Si O O Si O O Si O O O O O O O Hf Hf O O Hf O O O Hf O O Hf O Hf O O Hf O Hf O O Hf Hf O O Hf O O Hf O O O O Hf Hf Hf O O O O O Hf O Hf O O O O O O O O Hf Hf O O O Hf Hf Hf O O O O O O Hf Hf O O Hg Hg O O O Hg Hg", "tags": "00010100001101010001111001111001111101100101001000011001000111011110001111212111112121212121211111221211212122221112212222211211122122121222122211111111", "positions_angstrom": [[9.522, 5.212, 6.455], [1.116, 10.161, 7.666], [8.882, 2.516, 6.448], [1.329, 10.324, 11.58], [2.77, 6.05, 5.623], [8.047, 5.562, 12.388], [8.828, 3.955, 5.671], [6.67, 3.954, 9.021], [2.35, 8.626, 5.74], [1.227, 9.735, 6.076], [0.29, 8.339, 12.771], [1.78, 0.833, 15.113], [7.623, 1.512, 6.181], [4.544, 8.429, 9.96], [9.323, 7.994, 6.395], [2.675, 5.06, 9.149], [2.025, 3.406, 5.36], [4.542, 7.228, 8.906], [2.175, 1.933, 7.411], [3.854, 1.376, 10.737], [6.954, 9.447, 10.357], [0.518, 1.384, 9.591], [3.055, 1.802, 12.069], [5.944, 7.46, 8.087], [6.15, 8.318, 6.707], [4.828, 0.18, 11.246], [0.121, 7.802, 14.293], [0.172, 7.183, 9.279], [3.011, 0.776, 9.49], [8.635, 5.38, 7.823], [1.447, 2.0, 5.954], [9.435, 6.744, 10.242], [7.443, 1.602, 10.317], [5.158, 2.471, 15.981], [9.165, 5.489, 11.237], [0.089, 0.752, 11.062], [1.71, 0.561, 5.233], [4.889, 2.595, 10.408], [5.469, 8.45, 12.375], [3.375, 7.465, 6.191], [9.518, 6.581, 5.612], [5.486, 9.25, 10.967], [7.717, 8.217, 6.287], [4.062, 5.86, 9.594], [3.365, 7.484, 7.816], [2.111, 4.739, 6.336], [1.382, 8.71, 11.659], [8.258, 4.146, 8.798], [6.875, 0.624, 7.347], [3.033, 4.495, 7.632], [9.944, 7.774, 7.901], [4.795, 1.075, 19.153], [10.254, 1.864, 12.161], [5.924, 9.937, 6.8], [8.842, 2.826, 8.046], [9.33, 10.304, 10.658], [4.935, 7.755, 5.736], [0.576, 4.932, 6.835], [10.242, 9.147, 5.706], [1.297, 5.996, 9.105], [7.973, 0.101, 9.863], [6.251, 2.476, 9.596], [5.98, 1.523, 8.34], [1.008, 8.274, 10.142], [4.051, 8.358, 13.201], [8.977, 4.231, 10.22], [5.126, 1.901, 14.473], [1.67, 0.915, 8.563], [10.326, 1.927, 6.076], [8.086, 10.448, 8.192], [2.505, 3.842, 10.135], [2.807, 8.104, 12.16], [6.566, 6.201, 17.248], [6.1, 9.359, 17.876], [1.366, 4.692, 22.763], [1.411, 9.998, 16.709], [8.371, 6.138, 21.232], [0.663, 8.799, 15.407], [5.084, 4.103, 15.973], [0.959, 2.632, 15.745], [9.037, 3.474, 17.943], [10.454, 1.032, 16.847], [6.614, 2.302, 20.757], [10.118, 1.992, 18.57], [1.359, 2.249, 22.7], [3.761, 9.746, 13.949], [3.115, 3.545, 22.339], [0.935, 8.767, 18.269], [6.616, 3.552, 22.343], [2.453, 3.206, 14.488], [4.869, 9.943, 22.759], [3.134, 2.282, 18.576], [10.113, 7.544, 20.742], [2.846, 7.732, 18.515], [8.403, 0.965, 19.093], [8.551, 8.611, 18.468], [10.077, 7.347, 18.585], [6.544, 0.683, 18.316], [6.619, 10.272, 20.946], [8.372, 9.95, 22.757], [8.368, 5.09, 17.122], [3.119, 5.016, 20.947], [1.435, 3.138, 17.607], [6.825, 7.695, 18.637], [10.115, 10.271, 20.936], [3.166, 6.453, 16.979], [3.114, 2.295, 20.751], [0.826, 6.329, 14.407], [4.869, 0.886, 21.237], [10.119, 8.798, 22.325], [1.367, 0.883, 21.224], [10.108, 2.298, 20.745], [4.18, 3.941, 18.71], [4.294, 6.988, 14.102], [8.338, 6.112, 19.104], [8.367, 2.256, 22.709], [4.869, 6.134, 21.236], [10.461, 5.196, 12.182], [3.12, 8.797, 22.329], [6.629, 7.55, 20.75], [3.122, 7.543, 20.747], [3.121, 10.268, 20.939], [4.863, 4.695, 22.767], [1.464, 1.088, 19.132], [9.866, 6.248, 16.935], [1.368, 7.502, 22.695], [1.386, 6.407, 19.165], [3.358, 1.228, 13.941], [9.437, 5.367, 14.001], [8.378, 7.506, 22.708], [6.618, 5.022, 20.954], [3.816, 1.885, 16.72], [8.367, 0.89, 21.231], [1.368, 6.129, 21.228], [4.688, 5.356, 17.522], [4.862, 2.252, 22.713], [3.154, 9.343, 17.368], [4.874, 7.502, 22.706], [8.368, 4.7, 22.764], [10.118, 5.016, 20.943], [10.047, 3.79, 15.09], [6.624, 8.8, 22.335], [10.114, 3.546, 22.335], [1.37, 9.943, 22.75], [6.455, 1.917, 16.795], [6.169, 6.131, 14.402], [1.098, 3.355, 11.536], [4.792, 6.788, 19.07], [9.087, 7.328, 14.402], [7.72, 5.031, 15.139], [2.738, 5.334, 14.694], [8.073, 0.252, 14.106]]}, "structure_after_r2SCAN": {"cell_angstrom": [10.5, 10.5, 28.0], "elements": "Si O Si O O O O O O Si O O O O Si Si O Si O Si O O O O Si O Si Si O O Si O O Si Si Si O O O Si O Si O O O Si Si Si Si O O O O O O O O O O O Si Si O O Si O O Si O O O O O O O Hf Hf O O Hf O O O Hf O O Hf O Hf O O Hf O Hf O O Hf Hf O O Hf O O Hf O O O O Hf Hf Hf O O O O O Hf O Hf O O O O O O O O Hf Hf O O O Hf Hf Hf O O O O O O Hf Hf O O Hg Hg O O O Hg Hg", "tags": "00010100001101010001111001111001111101100101001000011001000111011110001111212111112121212121211111221211212122221112212222211211122122121222122211111111", "positions_angstrom": [[9.522, 5.212, 6.455], [1.116, 10.161, 7.666], [8.882, 2.516, 6.448], [1.023, 10.482, 11.726], [2.77, 6.05, 5.623], [7.792, 5.764, 12.337], [8.828, 3.955, 5.671], [6.67, 3.954, 9.021], [2.35, 8.626, 5.74], [1.227, 9.735, 6.076], [-0.092, 8.385, 12.755], [0.92, 1.3, 15.152], [7.623, 1.512, 6.181], [4.486, 8.406, 10.015], [9.323, 7.994, 6.395], [2.676, 5.106, 9.11], [2.025, 3.406, 5.36], [4.542, 7.228, 8.906], [2.175, 1.933, 7.411], [3.692, 1.508, 10.817], [6.755, 9.56, 10.501], [0.47, 1.453, 9.51], [2.748, 2.047, 12.05], [5.944, 7.46, 8.087], [6.15, 8.318, 6.707], [4.584, 0.268, 11.362], [-0.567, 8.126, 14.31], [0.153, 7.235, 9.294], [2.92, 0.792, 9.576], [8.635, 5.38, 7.823], [1.447, 2.0, 5.954], [9.488, 6.726, 10.328], [7.359, 1.644, 10.346], [3.907, 3.059, 16.377], [9.008, 5.525, 11.305], [-0.06, 0.842, 10.897], [1.71, 0.561, 5.233], [4.808, 2.624, 10.4], [5.059, 8.631, 12.556], [3.375, 7.465, 6.191], [9.518, 6.581, 5.612], [5.25, 9.332, 11.082], [7.717, 8.217, 6.287], [4.067, 5.852, 9.593], [3.365, 7.484, 7.816], [2.111, 4.739, 6.336], [1.031, 8.851, 11.708], [8.258, 4.146, 8.798], [6.875, 0.624, 7.347], [3.033, 4.495, 7.632], [9.944, 7.774, 7.901], [3.469, 1.738, 19.515], [10.121, 2.157, 11.806], [5.924, 9.937, 6.8], [8.842, 2.826, 8.046], [9.2, 10.358, 10.632], [4.935, 7.755, 5.736], [0.576, 4.932, 6.835], [10.242, 9.147, 5.706], [1.341, 6.106, 9.139], [7.813, 0.122, 9.867], [6.179, 2.505, 9.587], [5.98, 1.523, 8.34], [0.832, 8.438, 10.159], [3.586, 8.701, 13.303], [8.855, 4.28, 10.285], [4.085, 2.379, 14.897], [1.67, 0.915, 8.563], [10.326, 1.927, 6.076], [8.086, 10.448, 8.192], [2.428, 3.852, 10.076], [2.464, 8.31, 12.206], [5.358, 6.868, 17.509], [4.756, 10.016, 18.333], [0.078, 5.417, 23.143], [0.361, 10.453, 16.787], [7.084, 6.862, 21.612], [-0.109, 9.272, 15.284], [3.927, 4.701, 16.275], [0.332, 3.096, 16.117], [7.986, 4.127, 18.158], [9.643, 1.644, 17.072], [5.327, 3.026, 21.137], [8.928, 2.585, 18.884], [0.072, 2.974, 23.08], [3.22, 10.12, 13.965], [1.827, 4.269, 22.719], [-0.345, 9.415, 18.328], [5.328, 4.276, 22.723], [1.538, 3.666, 14.452], [3.582, 10.668, 23.139], [1.887, 2.994, 19.039], [8.825, 8.269, 21.122], [1.634, 8.287, 18.822], [7.201, 1.677, 19.425], [7.229, 9.345, 18.93], [8.824, 8.118, 18.972], [5.273, 1.31, 18.86], [5.332, 10.996, 21.326], [7.084, 10.674, 23.137], [7.226, 5.809, 17.611], [1.832, 5.74, 21.327], [0.335, 3.851, 17.929], [5.522, 8.361, 19.021], [8.828, 10.995, 21.316], [1.956, 6.992, 17.313], [1.826, 3.019, 21.131], [-0.026, 6.612, 14.684], [3.582, 1.611, 21.617], [8.831, 9.523, 22.705], [0.079, 1.608, 21.604], [8.82, 3.023, 21.125], [3.041, 4.581, 19.062], [3.565, 7.404, 14.341], [7.088, 6.787, 19.441], [7.08, 2.981, 23.089], [3.582, 6.859, 21.616], [10.088, 5.075, 12.462], [1.833, 9.522, 22.709], [5.342, 8.274, 21.13], [1.835, 8.268, 21.127], [1.833, 10.992, 21.319], [3.576, 5.42, 23.147], [0.208, 1.806, 19.538], [8.634, 7.019, 17.269], [0.081, 8.226, 23.075], [0.086, 7.138, 19.512], [2.569, 1.525, 14.02], [8.589, 5.763, 14.196], [7.091, 8.23, 23.088], [5.33, 5.747, 21.334], [2.416, 2.639, 16.982], [7.079, 1.615, 21.611], [0.08, 6.854, 21.608], [3.504, 5.977, 17.859], [3.574, 2.977, 23.093], [2.023, 9.865, 17.63], [3.586, 8.227, 23.086], [7.081, 5.424, 23.144], [8.83, 5.741, 21.323], [9.207, 3.878, 15.119], [5.336, 9.524, 22.715], [8.827, 4.27, 22.715], [0.082, 10.668, 23.13], [5.103, 2.495, 17.308], [5.328, 6.532, 14.868], [1.172, 4.041, 11.631], [3.534, 7.409, 19.401], [8.349, 7.772, 14.268], [6.992, 5.553, 15.451], [2.054, 5.74, 14.624], [9.143, 2.654, 13.385]]}, "run_times": ["melt and quench of 2 cells with the learned potential PET-MAD, 64 runs (152 atoms): 1,968 to 5,319 s each on 4 vCPUs (AMD EPYC, Intel Xeon).", "r²SCAN relaxation, 122 runs (152 atoms): 125 to 1,780 s each on 16 vCPUs (AMD EPYC, Intel Xeon).", "HSE06 single point, 4 runs (152 atoms): 335 to 426 s each on 16 vCPUs (AMD EPYC)."]}